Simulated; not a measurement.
{"formula": "CsNaRuBr6", "space_group": "C2", "property": "magnetic ground state among collinear orders", "method": {"name": "r²SCAN+rVV10", "program": "dft", "known_error": "On insulators without a U in our tests, it told rightly whether a magnet has a net moment or is an antiferromagnet in 124 of 135, missed measured ordered moments by 0.4 μB on average, and gave an order to 9 of 22 that really have none. Its competing phases and elements may have used any of our builds. Put on one zero, their energies agreed within 0.13 meV per atom in nine of ten, but about one magnetic run in fifty ended in another state."}, "notes": ["The moments are spins alone, and a site's is that within a sphere whose radius is about 0.4 of its atom's shortest bond. That holds only a third to three quarters of a 4d or 5d ion's spin.", "A label such as Br1 counts that element's sites, in the structure's order.", "Without a U, the gap in r²SCAN+rVV10 of a compound with moments on an open d shell can be several times too narrow."], "caution": "Some of these results are doubtful; see the notes after them.", "values": {"magnetic_order": "antiferromagnetic", "kind_of_order_is_decided_in_this_method": true, "net_moment_μB_per_formula_unit": 0.0, "site_moments_μB": {"Ru": [1.39, -1.39], "Br1": [0.04, -0.04], "Br2": [0.04, -0.04]}, "list_of_orders_from_another_structure_or_filling": [{"order": "the ground state's order (spins opposed in 2/3 of the Ru–Ru pairs at 7.01 Å and all at 7.89 Å)", "energy_meV_per_magnetic_atom": -78}, {"order": "spins opposed in 2/3 of the Ru–Ru pairs at 7.01 Å and none at 7.89 Å", "energy_meV_per_magnetic_atom": -77}, {"order": "spins opposed in none of the Ru–Ru pairs at 7.01 Å and all at 7.89 Å", "energy_meV_per_magnetic_atom": -0.1}, {"order": "parallel spins", "energy_meV_per_magnetic_atom": 0}]}, "structure": {"cell": {"a": 7.403, "b": 11.529, "c": 7.768, "beta": 92.87}, "sites": [["Cs", "2a", 0, 0, 0], ["Na", "2b", 0, 0.693, 0.5], ["Ru", "2b", 0, 0.333, 0.5], ["Br", "4c", 0.1554, 0.488, 0.673], ["Br", "4c", 0.1672, 0.1856, 0.6787], ["Br", "4c", 0.2462, 0.3271, 0.2888]], "relaxed_in": "r²SCAN+rVV10", "starting_structure": "a calculated one from the Alexandria database"}, "ground_state": {"method": "r²SCAN+rVV10", "program": "dft", "energy_above_hull_meV_per_atom": 93}, "notes_on_the_results": {"notes": ["By their coarse meshes of k-points, the list's energies can be several meV off.", "The crystal's relaxation began in space group P312 with 9 atoms in the primitive cell, and didn't keep that symmetry.", "Spins are opposed in all of the Ru–Ru pairs at 6.85 Å and in none at 7.40 Å. With its spins parallel, the net moment is 2.00 μB per formula unit, which counts the spin outside the spheres too.", "This is the lowest state found from seven collinear starts. The list's distances and energies, per Ru, are from rougher runs with fewer k-points, on the structure to which parallel spins first relaxed. With the two compared states relaxed and with the full k-points, this state lies 4.4 meV per Ru below parallel spins. The list leaves out the state without moments, which lies at +570. In the list, the states at −0.1 and 0 are metals.", "Parallel spins gain 98 meV per Ru on leaving the crystal's symmetry, under which the electrons share a degenerate level's orbitals equally. That comes from filling some of those orbitals rather than others, together with the distortion, and mostly from the filling if the atoms hardly move. The comparison of the orders allows for it.", "The list is from before parallel spins gained 98 meV per Ru, so its differences hold much of that gain, and aren't couplings of the spins.", "The ground state leaves out spin–orbit coupling, which is strong on Ru, and can change or remove the moments, and with them the order and any gap."]}}